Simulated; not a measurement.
{"formula": "Nb3V3Sb2", "space_group": "R32", "property": "Bader charges", "method": {"name": "r²SCAN, with Bader's analysis of the density", "program": "our DFT code", "known_error": "In our tests on over 100 crystals, our DFT code's and VASP's mean charges of an element differed by 0.01 e in the median, and by about 0.3 e at most, in perchlorates, where our DFT code's match a calculation with all the electrons."}, "notes": ["A Bader charge is not an oxidation state: in a salt it's usually smaller, and in an alloy it also counts how the atoms share the space.", "Our own script averages the atoms' charges, and gives any maximum of the density on a bond between two like atoms of a non-metal or metalloid to those atoms.", "Electrons between the atoms, as in an electride, count as an atom's unless the density has a maximum there.", "The values leave out spin–orbit coupling."], "structure": {"cell": {"a": 7.249, "c": 8.8}, "sites": [["Nb", "9d", 0.2465, 0, 0], ["V", "9e", 0.7426, 0, 0.5], ["Sb", "6c", 0, 0, 0.2608]], "relaxed_in": "r²SCAN", "starting_structure": "a calculated one from the Open Quantum Materials Database"}, "values": {"mean_charges_e": {"Nb": 0.28, "V": 0.52, "Sb": -1.21}, "mean_basin_volumes_Å3": {"Nb": 16.7, "V": 12.5, "Sb": 23.0}}, "ground_state": {"method": "r²SCAN", "program": "our DFT code", "energy_above_hull_meV_per_atom": 45, "magnetic_order": "none"}, "run_times": {"this_property": ["Our DFT code, r²SCAN single point with Bader charges (8 atoms, 686 k-points): 38 s on 4 vCPUs (AMD EPYC)."]}}